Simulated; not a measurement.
{"formula": "Na3BaAs2", "space_group": "Immm", "property": "spin–orbit splittings at the band edges", "method": {"name": "r²SCAN with spin–orbit coupling", "program": "dft", "known_error": "In our tests on 11 semiconductors with no atom heavier than tellurium, r²SCAN's split-off energies were typically 5% under the measured ones (in Carrier and Wei, arXiv:cond-mat/0403409), while its gaps are usually too narrow, and its spin splittings have had only one test against measurement (Sakano et al., arXiv:1205.3005)."}, "notes": ["The bands, and so the gap, were made self-consistent with spin–orbit coupling, with no atom moved.", "The crystal has an inversion, which with time reversal keeps every level twofold, so no band's spins are split.", "Coordinates of k are in the reciprocal axes of the conventional cell.", "The remaining notes are on the crystal's structure and ground state.", "The gap in r²SCAN+rVV10 is typically 20 to 30% too narrow, by our tests."], "structure": {"cell": {"a": 4.762, "b": 8.958, "c": 15.134}, "sites": [["Na", "4g", 0, 0.3409, 0], ["Na", "8l", 0, 0.1883, 0.336], ["Ba", "4i", 0, 0, 0.1362], ["As", "4h", 0, 0.3619, 0.5], ["As", "4j", 0.5, 0, 0.3069]], "relaxed_in": "r²SCAN+rVV10", "starting_structure": "a calculated one from the Alexandria database"}, "values": {"r²SCAN_gap_without_the_coupling_eV": 1.23, "r²SCAN_gap_with_the_coupling_eV": 1.17, "valence_top_at": "near k = (0, 0.33, 0)", "conduction_bottom_at": "near k = (0, 0.33, 0)", "valence_spin_splitting_meV": 0, "valence_spin_splitting_coefficient_α_eV_Å": 0, "conduction_spin_splitting_meV": 0, "conduction_spin_splitting_coefficient_α_eV_Å": 0}, "ground_state": {"method": "r²SCAN+rVV10", "program": "dft", "energy_above_hull_meV_per_atom": 31, "magnetic_order": "none"}, "notes_on_the_results": {"notes": ["Without the coupling, neither edge is a threefold level that lies clear of the other bands, so no split-off energy is given."]}, "run_times": {"this_property": ["r²SCAN single point, 2 runs (12 atoms): 9 s (45 k-points) and 16 s (135 k-points) on 4 vCPUs (Intel Xeon).", "r²SCAN single point with band energies, 2 runs (12 atoms, 45 k-points): 15 s (bands at 22 k-points) and 17 s (bands at 43 k-points) on 4 vCPUs (Intel Xeon).", "r²SCAN+SOC single point with band energies (12 atoms, 45 k-points, with a search for the band edges over many further k-points): 27 s on 16 vCPUs (Intel Xeon).", "Together these used 11 vCPU-minutes."]}}